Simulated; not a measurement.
{"formula": "GaAlCl4", "space_group": "Pnna", "property": "electronic permittivity and Born charges", "method": {"name": "HSE06 perturbation theory, with the ions held, on the structure from r²SCAN+rVV10", "program": "dft", "known_error": "In our tests of HSE06 on 19 crystals without moments, the electronic permittivity was typically 2% from the measured one, and at worst 35% too low."}, "notes": ["The indices and the reflectance, at normal incidence, hold well below the gap and above the vibrations, and the polarisability is by Clausius and Mossotti's relation. A single permittivity is a mean over directions, and the single index and the reflectance follow from the mean electronic permittivity. The principal indices are listed lowest first, and the birefringence is their spread.", "Tensors have x along a and y in the plane of a and b, and a Born tensor is that of the atom at its site's listed position, with a row for each direction of the field. An element's sites are numbered in the structure's order.", "The structure's stability wasn't tested in HSE06.", "The remaining notes are on the crystal's structure and ground state.", "The gap of a halide in r²SCAN+rVV10 is typically 25 to 35% too narrow, by our tests."], "caution": "Some of these results are doubtful; see the notes after them.", "structure": {"cell": {"a": 7.114, "b": 9.401, "c": 9.388}, "sites": [["Ga", "4d", 0.1673, 0.25, 0.25], ["Al", "4c", 0.25, 0, 0.6826], ["Cl", "8e", 0.0093, 0.0443, 0.8138], ["Cl", "8e", 0.1685, 0.6786, 0.9466]], "relaxed_in": "r²SCAN+rVV10", "starting_structure": "a calculated one from the Materials Project"}, "values": {"electronic_permittivity": 3.15, "refractive_index": 1.78, "principal_refractive_indices": [1.749, 1.769, 1.808], "birefringence": 0.059, "reflectance_below_the_gap": 0.078, "electronic_polarisability_Å3_per_formula_unit": 15.7, "electronic_permittivity_tensor": [[3.27, 0, 0], [0, 3.13, 0], [0, 0, 3.06]], "born_charges_e": [{"site": "Ga", "mean": 1.97, "tensor": [[2.17, 0, 0], [0, 1.96, -0.17], [0, -0.31, 1.78]]}, {"site": "Al", "mean": 2.54, "tensor": [[2.89, 0.19, 0], [0.28, 2.52, 0], [0, 0, 2.22]]}, {"site": "Cl1", "mean": -1.13, "tensor": [[-1.55, 0.14, 0.39], [0.09, -1.13, -0.15], [0.34, -0.15, -0.72]]}, {"site": "Cl2", "mean": -1.12, "tensor": [[-0.99, 0.26, -0.26], [0.25, -1.1, -0.37], [-0.23, -0.34, -1.28]]}]}, "ground_state": {"method": "r²SCAN+rVV10", "program": "dft", "energy_above_hull_meV_per_atom": 30, "magnetic_order": "none"}, "notes_on_the_results": {"notes": ["Those differ slightly, which adds to the error of any difference between the runs, and can by itself fail a check.", "The field's k-mesh was a little too coarse. So HSE06's response is corrected by two thirds of the change that r²SCAN shows from that mesh to a converged one, since HSE06's electronic permittivity changed by about that share in our tests. Uncorrected, the mean electronic permittivity is 3.11.", "The remaining notes are on the crystal's structure and ground state.", "The crystal's relaxation began in space group P2_1/c with 24 atoms in the primitive cell, and ended within 0.03 Å of the higher symmetry of space group Pnna."]}, "run_times": {"this_property": ["HSE06 single point (24 atoms, 4 k-points): 13 s on 16 vCPUs (AMD EPYC).", "HSE06 DFPT permittivity and Born charges with their ground state (24 atoms, 4 k-points): 15 min on 16 vCPUs (AMD EPYC).", "r²SCAN DFPT permittivity and Born charges with their ground state (24 atoms, 4 k-points): 89 s on 16 vCPUs (Intel Xeon).", "r²SCAN DFPT permittivity and Born charges with their ground state (24 atoms, 16 k-points, further k-points of its own for the field's response): 21 s on 16 vCPUs (AMD EPYC).", "Together these used 4.4 vCPU-hours."]}}